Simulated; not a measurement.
{"material": "amorphous B₀.₆Ba₀.₄O₁.₁₁N₀.₁₂ on Si", "family": "amorphous insulators on silicon, germanium and other cubic channels", "design": {"channel": "Si", "host": "B", "guest": "Ba", "share": 0.4, "nitrogen": 0.1}, "what": "one cell of amorphous B₀.₆Ba₀.₄O₁.₁₁N₀.₁₂", "formula": "Ba20B30N6O56", "method": "Quenched from the melt with the learned potential PET-MAD, which also gave the vibrations, and relaxed with its cell in r²SCAN (our DFT code). The gap with vibrations is from one snapshot, so its difference from the gap at rest is noisy. A gap is at Γ. It passes over one filled level for every 20 anions, and up to as many empty ones that are spread over fewer than ten atoms. The optical permittivity is from r²SCAN in VASP.", "check_against_measurements": {"summary": "This method failed its check, against internal photoemission from one group on 12 channels and photoemission from seven groups on silicon. Between channels, a change in the insulator's conduction edge over the channel's valence edge was 0.68 eV off (root mean square), where 0.5 was allowed and predicting no change gives 0.70. A change of insulator was 0.69 eV off for electrons, against 0.64, and 0.87 for holes, against 0.92. Without silica, both were about twice as far off as predicting no change. Against internal photoemission, the conduction edges of insulators other than silica lay 0.5 eV too low on silicon, on average, and 0.5 eV too high on germanium. Barriers for holes were 0.7 eV too high on average, and Al₂O₃'s and HfO₂'s on silicon 0.9 to 2.3 eV too high. Nine of the alloy channels weren't compared, SiGe among them. The channel's gap, which the barrier for electrons subtracts, is unchecked, as are the density, the permittivity and the bonds.", "properties": {}}, "caveats": ["By our own rule, a cell is partly crystallised if its cations' strongest Bragg peak is over half a perfect crystal's. Glassy ones have 0.15 to 0.4 of it, and some lie between.", "The hybrid's gaps of these glasses can miss those of real films by about 2 eV either way. Silica's is 9.9 eV against a measured 8.9 (Afanas'ev and Stesmans, 2000)."], "quench_ps": 13.8, "partly_crystallised": false, "density_g_cm3": 3.256, "optical_permittivity_zz": 2.517, "gap_ev": {"r2scan": 3.367, "hse06": 4.3, "dielectric_dependent_pbe0": 6.317, "dielectric_dependent_pbe0_with_vibrations": 5.894}, "cations": {"B": {"anions_around": 2.433, "median_bond_angstrom": 1.348}, "Ba": {"anions_around": 6.5, "median_bond_angstrom": 2.766}}, "largest_force_left_ev_angstrom": 0.223, "structure_from_learned_potential": {"lattice_angstrom": [[13.161, 0.0, 0.0], [0.0, 13.161, 0.0], [0.0, 0.0, 13.161]], "sites_fractional": [["Ba", 0.6409, 0.2972, 0.6365], ["B", 0.4025, 0.1899, 0.0536], ["O", 0.0665, 0.7182, 0.5729], ["B", 0.608, 0.4112, 0.2512], ["N", 0.9531, 0.64, 0.9376], ["O", 0.9342, 0.6882, 0.7627], ["Ba", 0.4979, 0.6877, 0.2075], ["Ba", 0.9762, 0.3753, 0.0849], ["Ba", 0.6878, 0.6103, 0.5007], ["O", 0.8365, 0.9854, 0.2138], ["B", 0.1025, 0.4012, 0.3141], ["O", 0.8004, 0.5193, 0.3496], ["O", 0.3688, 0.583, 0.3304], ["O", 0.9152, 0.1805, 0.1082], ["O", 0.077, 0.9719, 0.8492], ["O", 0.1842, 0.4434, 0.3386], ["Ba", 0.3346, 0.974, 0.4635], ["O", 0.8569, 0.7383, 0.1474], ["O", 0.2891, 0.8969, 0.8165], ["Ba", 0.7485, 0.9598, 0.5862], ["O", 0.3951, 0.2267, 0.1408], ["O", 0.5418, 0.4738, 0.9442], ["O", 0.4775, 0.886, 0.845], ["B", 0.5163, 0.938, 0.1373], ["O", 0.7304, 0.186, 0.8004], ["B", 0.6215, 0.4677, 0.8702], ["N", 0.6762, 0.4741, 0.2137], ["O", 0.9824, 0.958, 0.0148], ["O", 0.7609, 0.109, 0.02], ["Ba", 0.4188, 0.3578, 0.8236], ["Ba", 0.7742, 0.8996, 0.0403], ["B", 0.7425, 0.8492, 0.3956], ["Ba", 0.5748, 0.7032, 0.8172], ["B", 0.4488, 0.105, 0.6675], ["O", 0.6168, 0.3852, 0.8098], ["Ba", 0.6376, 0.1049, 0.3036], ["B", 0.4474, 0.7496, 0.5682], ["B", 0.7785, 0.4932, 0.2511], ["O", 0.0142, 0.3882, 0.6477], ["B", 0.907, 0.7012, 0.8647], ["B", 0.8049, 0.9294, 0.2941], ["Ba", 0.1263, 0.7992, 0.7274], ["O", 0.5434, 0.3476, 0.283], ["O", 0.2689, 0.6673, 0.6959], ["Ba", 0.2489, 0.0957, 0.7786], ["O", 0.1378, 0.9941, 0.6209], ["B", 0.3828, 0.8896, 0.8307], ["O", 0.8552, 0.4946, 0.1791], ["O", 0.5448, 0.0916, 0.6193], ["B", 0.838, 0.1452, 0.0635], ["B", 0.0425, 0.0039, 0.6076], ["O", 0.5794, 0.9842, 0.0806], ["O", 0.6519, 0.1523, 0.4914], ["O", 0.3627, 0.0654, 0.627], ["B", 0.7781, 0.7656, 0.2106], ["B", 0.3355, 0.615, 0.7399], ["O", 0.3758, 0.7871, 0.5161], ["B", 0.9882, 0.6581, 0.5458], ["B", 0.1803, 0.2305, 0.141], ["N", 0.75, 0.9608, 0.3832], ["B", 0.0045, 0.6134, 0.0185], ["O", 0.6816, 0.7589, 0.173], ["O", 0.8339, 0.3098, 0.9039], ["O", 0.5366, 0.6183, 0.387], ["N", 0.4213, 0.5188, 0.4954], ["O", 0.1588, 0.9271, 0.3387], ["Ba", 0.9015, 0.4078, 0.4733], ["O", 0.8309, 0.7709, 0.8864], ["Ba", 0.024, 0.0194, 0.2021], ["O", 0.138, 0.737, 0.3318], ["B", 0.1487, 0.8314, 0.3366], ["B", 0.7803, 0.2467, 0.8558], ["N", 0.8052, 0.8148, 0.3069], ["Ba", 0.3563, 0.4161, 0.2181], ["Ba", 0.2213, 0.6006, 0.4785], ["O", 0.4376, 0.525, 0.0837], ["O", 0.17, 0.137, 0.1566], ["B", 0.4446, 0.5746, 0.4016], ["O", 0.0165, 0.3641, 0.2935], ["B", 0.5643, 0.1019, 0.5123], ["B", 0.1045, 0.4201, 0.6366], ["O", 0.8887, 0.6761, 0.5907], ["B", 0.5059, 0.5514, 0.0126], ["N", 0.7885, 0.7905, 0.7037], ["B", 0.136, 0.3394, 0.864], ["O", 0.1803, 0.3252, 0.126], ["O", 0.7698, 0.4331, 0.602], ["O", 0.1924, 0.4529, 0.622], ["O", 0.0603, 0.387, 0.8966], ["B", 0.8676, 0.7231, 0.6823], ["O", 0.2121, 0.2894, 0.8322], ["O", 0.4496, 0.1558, 0.7576], ["B", 0.0294, 0.9659, 0.9315], ["O", 0.5472, 0.6465, 0.0044], ["O", 0.455, 0.3781, 0.6265], ["O", 0.0496, 0.5778, 0.095], ["O", 0.995, 0.5814, 0.4772], ["Ba", 0.5866, 0.064, 0.8836], ["O", 0.5032, 0.0603, 0.4408], ["O", 0.4569, 0.8951, 0.1979], ["B", 0.4367, 0.4479, 0.5616], ["O", 0.6926, 0.5436, 0.8621], ["O", 0.5172, 0.7166, 0.6247], ["B", 0.7759, 0.8257, 0.8049], ["O", 0.9481, 0.0086, 0.598], ["O", 0.4119, 0.1564, 0.9637], ["O", 0.7037, 0.801, 0.4747], ["Ba", 0.8582, 0.4678, 0.7652], ["O", 0.7116, 0.8972, 0.8398], ["Ba", 0.7414, 0.6, 0.0528], ["Ba", 0.9612, 0.6359, 0.2803], ["O", 0.4035, 0.5675, 0.7879]]}, "structure_after_r2scan": {"lattice_angstrom": [[13.69, 0.421, -0.205], [0.421, 11.732, 0.229], [-0.205, 0.229, 12.883]], "sites_fractional": [["Ba", 0.614, 0.3359, 0.6371], ["B", 0.4324, 0.1555, 0.1174], ["O", 0.0748, 0.7248, 0.5562], ["B", 0.6505, 0.3588, 0.2797], ["N", 0.0204, 0.7215, 0.9103], ["O", 0.9555, 0.7043, 0.7364], ["Ba", 0.4798, 0.6931, 0.2232], ["Ba", 0.0221, 0.4008, 0.1077], ["Ba", 0.6927, 0.6466, 0.4674], ["O", 0.9078, 0.929, 0.2199], ["B", 0.1335, 0.3245, 0.3189], ["O", 0.8251, 0.5202, 0.3671], ["O", 0.3652, 0.5757, 0.3414], ["O", 0.911, 0.2276, 0.076], ["O", 0.0534, 0.9904, 0.8217], ["O", 0.1938, 0.3977, 0.3348], ["Ba", 0.2951, 0.0034, 0.4842], ["O", 0.7977, 0.7207, 0.1351], ["O", 0.2762, 0.92, 0.8097], ["Ba", 0.7638, 0.9996, 0.5736], ["O", 0.4096, 0.1566, 0.2114], ["O", 0.5497, 0.4415, 0.979], ["O", 0.4587, 0.904, 0.8429], ["B", 0.564, 0.9291, 0.1112], ["O", 0.7412, 0.1468, 0.7398], ["B", 0.6111, 0.4222, 0.8914], ["N", 0.7354, 0.3934, 0.2535], ["O", 0.9881, 0.9837, 0.0018], ["O", 0.7671, 0.1329, 0.999], ["Ba", 0.3924, 0.3561, 0.8912], ["Ba", 0.8091, 0.9004, 0.0263], ["B", 0.7281, 0.8907, 0.3741], ["Ba", 0.5687, 0.7121, 0.8315], ["B", 0.3971, 0.1384, 0.6982], ["O", 0.5917, 0.3278, 0.8396], ["Ba", 0.5816, 0.0861, 0.3354], ["B", 0.4372, 0.7477, 0.573], ["B", 0.8149, 0.4643, 0.2774], ["O", 0.0177, 0.3962, 0.6758], ["B", 0.9401, 0.7311, 0.8392], ["B", 0.8331, 0.9211, 0.2851], ["Ba", 0.1333, 0.7986, 0.7248], ["O", 0.5683, 0.3168, 0.295], ["O", 0.2702, 0.6346, 0.6908], ["Ba", 0.1948, 0.1396, 0.7766], ["O", 0.1146, 0.0193, 0.5993], ["B", 0.3676, 0.9149, 0.8267], ["O", 0.8829, 0.4796, 0.2007], ["O", 0.4933, 0.1343, 0.6579], ["B", 0.8381, 0.1841, 0.0339], ["B", 0.0284, 0.0631, 0.5806], ["O", 0.6155, 0.938, 0.0324], ["O", 0.6133, 0.1438, 0.532], ["O", 0.3183, 0.1141, 0.6396], ["B", 0.7407, 0.7351, 0.2218], ["B", 0.3379, 0.6105, 0.758], ["O", 0.3624, 0.7891, 0.5208], ["B", 0.0039, 0.6558, 0.5301], ["B", 0.2085, 0.2315, 0.0574], ["N", 0.7828, 0.9932, 0.3582], ["B", 0.0324, 0.6758, 0.005], ["O", 0.6627, 0.6729, 0.2377], ["O", 0.8668, 0.2613, 0.8278], ["O", 0.5274, 0.5905, 0.4075], ["N", 0.4123, 0.4754, 0.5032], ["O", 0.1706, 0.9449, 0.3151], ["Ba", 0.9036, 0.3755, 0.4978], ["O", 0.8464, 0.7687, 0.8637], ["Ba", 0.0361, 0.0648, 0.1844], ["O", 0.1397, 0.7361, 0.315], ["B", 0.1557, 0.8396, 0.3159], ["B", 0.8048, 0.2019, 0.7865], ["N", 0.7755, 0.8135, 0.2979], ["Ba", 0.3751, 0.3869, 0.2453], ["Ba", 0.2171, 0.5806, 0.4761], ["O", 0.4335, 0.509, 0.0976], ["O", 0.1646, 0.1463, 0.0292], ["B", 0.438, 0.5505, 0.4173], ["O", 0.0701, 0.2567, 0.2921], ["B", 0.5202, 0.1153, 0.5535], ["B", 0.1004, 0.3942, 0.634], ["O", 0.9043, 0.685, 0.5615], ["B", 0.5058, 0.5355, 0.0341], ["N", 0.7907, 0.785, 0.6778], ["B", 0.1037, 0.4025, 0.8701], ["O", 0.2421, 0.3226, 0.0881], ["O", 0.7706, 0.4333, 0.6086], ["O", 0.1793, 0.3852, 0.5881], ["O", 0.0251, 0.4438, 0.9062], ["B", 0.8804, 0.7288, 0.6558], ["O", 0.1848, 0.357, 0.8442], ["O", 0.3907, 0.1597, 0.8011], ["B", 0.0217, 0.9868, 0.9121], ["O", 0.5457, 0.6384, 0.0268], ["O", 0.4119, 0.3896, 0.6885], ["O", 0.0445, 0.6264, 0.0938], ["O", 0.0161, 0.5639, 0.4697], ["Ba", 0.5816, 0.0887, 0.8648], ["O", 0.4597, 0.0757, 0.4808], ["O", 0.516, 0.9222, 0.1926], ["B", 0.4067, 0.4334, 0.597], ["O", 0.6807, 0.4976, 0.8703], ["O", 0.5094, 0.7112, 0.6303], ["B", 0.7737, 0.8151, 0.7825], ["O", 0.944, 0.1095, 0.5637], ["O", 0.4561, 0.1616, 0.024], ["O", 0.6571, 0.8751, 0.4413], ["Ba", 0.8502, 0.4799, 0.7704], ["O", 0.6989, 0.8769, 0.8212], ["Ba", 0.7214, 0.54, 0.0772], ["Ba", 0.9507, 0.6705, 0.2831], ["O", 0.4017, 0.5908, 0.8301]]}, "run_times": ["r²SCAN and HSE06 on the channel's crystal in our DFT code (8 atoms): 26 s on 16 vCPUs (Intel Xeon).", "melt, quench and vibrations of the glass with PET-MAD, 6 runs (112 atoms): 2,874 to 3,070 s each on 4 vCPUs (AMD EPYC).", "r²SCAN relaxation of the glass in our DFT code, 6 runs (112 atoms): 888 to 1,437 s each on 16 vCPUs (Intel Xeon).", "levels of the glass in our DFT code, once with HSE06 and twice with dielectric-dependent PBE0, 6 runs (112 atoms): 399 to 1,462 s each on 16 vCPUs (Intel Xeon).", "melt and quench of the insulator on the channel with PET-MAD, 10 runs (233 atoms): 581 to 1,545 s each on 16 vCPUs (AMD EPYC, Intel Xeon).", "r²SCAN relaxation of the stack in our DFT code, 10 runs (233 atoms): 150 to 557 s each on 16 vCPUs (AMD EPYC, Intel Xeon)."]}